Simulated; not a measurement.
{"formula": "Rb2PtCl4F2", "space_group": "I4/mmm", "property": "effective masses", "method": {"name": "r²SCAN+rVV10 without spin–orbit coupling or phonons, as the bare bands' conductivity masses, averaged over each edge's carriers at 300 K", "program": "The DFT code and BoltzTraP2 26.3.1", "known_error": "We have no test on the edges of a gap that may lie between d levels, whose masses depend strongly on the functional."}, "notes": ["A carrier's mass is the harmonic mean over directions.", "The distance to the next band is the least at one k-point, among the states within 0.1 eV of the edge.", "Spin–orbit coupling on its heavy atoms can change the masses markedly.", "Coordinates of k are in the reciprocal axes of the conventional cell.", "The remaining notes are on the crystal's structure and ground state.", "In our tests on compounds of Rh, Ir, Pd, Pt or Au with oxygen or a halogen, the gap in r²SCAN+rVV10 was typically 30 to 50% narrower than HSE06's, which may itself be too wide.", "With spin–orbit coupling a gap in r²SCAN+rVV10 is usually too narrow, so it needn't be nearer the real one than the gap without."], "structure": {"cell": {"a": 6.733, "c": 9.53}, "sites": [["Rb", "4d", 0, 0.5, 0.25], ["Pt", "2a", 0, 0, 0], ["Cl", "8h", 0.2434, 0.2434, 0], ["F", "4e", 0, 0, 0.2061]], "relaxed_in": "r²SCAN+rVV10", "starting_structure": "a calculated one, made by putting other elements into a structure from the Materials Project or the Crystallography Open Database and relaxing it with the learned potential PET-OMat"}, "values": {"electron_mass_mₑ": 0.87, "electron_masses_by_direction_mₑ": {"in the ab plane": 0.59, "along c": 16}, "electron_density_of_states_mass_mₑ": 2.1, "effective_density_of_conduction_states_at_300_K_per_cm3": 7.5e+19, "conduction_bottom_at": "zone-boundary point k = (0.5, 0.5, 0)", "distance_to_the_next_conduction_band_eV": 1.0, "hole_mass_mₑ": 2.9, "hole_masses_by_direction_mₑ": {"in the ab plane": 2.0, "along c": 22}, "hole_density_of_states_mass_mₑ": 6.5, "effective_density_of_valence_states_at_300_K_per_cm3": 4.1e+20, "valence_top_at": "zone-boundary point k = (0.5, 0.5, 0)", "distance_to_the_next_valence_band_eV": 0.0}, "ground_state": {"method": "r²SCAN+rVV10", "program": "dft", "energy_above_hull_meV_per_atom": 43, "magnetic_order": "none"}, "run_times": {"this_property": ["r²SCAN+rVV10 single point with band energies (9 atoms, 75 k-points, bands at 30 k-points): 19 s on 4 vCPUs (Intel Xeon).", "r²SCAN+rVV10 single point with band energies, 4 runs (9 atoms, 75 k-points): from 10 s (bands at 152 k-points) to 21 s (bands at 320 k-points) on 16 vCPUs (Intel Xeon), summing to 57 s.", "BoltzTraP2, band interpolation and Boltzmann transport (9 atoms, 5 bands, 420 irreducible k-points): 5 s on 4 vCPUs (AMD EPYC).", "Together these used 17 vCPU-minutes."]}}